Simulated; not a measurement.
{"formula": "CdBiSb", "space_group": "C2", "property": "orbital make-up of the electronic states", "method": {"name": "r²SCAN+rVV10, with Löwdin's projections of the states", "program": "our DFT code", "known_error": "In our tests on 61 crystals, our DFT code and VASP agreed within 0.05 eV on a centre and 1 point on a share nine times in ten, but another choice of orbitals often changes a share by 10 to 60% of itself, and typically moves a centre by 0.1 eV, or by 0.3 for an early metal's d and 0.7 for a metal's p."}, "notes": ["Our DFT code projects the states on free atoms' orbitals, made orthogonal by Löwdin's method, and our own script averages over energy, so counts and shares are approximate.", "A shell's centre is the mean energy of the middle 80% of its filled states, over all its element's atoms, and its marks are the means around their 10% and 90% points. Its count includes its share of the bonds, so a formally empty shell has one too.", "In our tests against measurement (in arXiv:1505.05245 and arXiv:2007.11150), r²SCAN put the d states of Zn and Cd 1.6 to 3.2 eV too high.", "Energies are from the Fermi level, and states are counted down to −17 eV. A shell may have gaps between its marks, so its centre is a mean and needn't be a level. Weight in a distant band can pull a mark far out, and the centre too.", "Densities of states are of both spins, and are converged to about 5%, except beside narrow peaks and in dips. Those at the Fermi level are averaged over about 0.1 eV, so beside a steep edge they take in its tail.", "The rest of the states lies in shells that aren't named, such as most elements' outer s, or in no orbital, as between the atoms. Most metals' empty p shells aren't projected on, so their neighbours' counts and shares take in part of that weight.", "These states are calculated without spin–orbit coupling, which would split Bi 6p and Sb 5p."], "structure": {"cell": {"a": 4.702, "b": 12.471, "c": 6.32, "beta": 95.57}, "sites": [["Cd", "4c", 0.0053, 0, 0.2537], ["Bi", "4c", 0.0666, 0.6664, 0.7427], ["Sb", "4c", 0.0476, 0.354, 0.2318]], "relaxed_in": "r²SCAN+rVV10", "starting_structure": "a calculated one from the Alexandria database"}, "values": {"filled_shells": {"Cd 4d": {"electrons_per_atom": 10.0, "centre_eV": -9.24, "lower_mark_eV": -9.6, "upper_mark_eV": -8.9}, "Bi 6s": {"electrons_per_atom": 1.9, "centre_eV": -10.96, "lower_mark_eV": -12.4, "upper_mark_eV": -6.2}, "Bi 6p": {"electrons_per_atom": 3.4, "centre_eV": -2.63, "lower_mark_eV": -6.7, "upper_mark_eV": -0.8}, "Sb 5s": {"electrons_per_atom": 1.8, "centre_eV": -9.16, "lower_mark_eV": -11.5, "upper_mark_eV": -4.5}, "Sb 5p": {"electrons_per_atom": 3.6, "centre_eV": -2.74, "lower_mark_eV": -6.7, "upper_mark_eV": -0.9}}, "states_at_the_fermi_level_per_eV_per_atom": 0.1, "mean_states_per_eV_per_atom_in_ranges_from_the_fermi_level": {"−1.5 to 0 eV": 0.47, "−0.3 to 0 eV": 0.16, "0 to 0.3 eV": 0.11, "0 to 1.5 eV": 0.42}, "shares_at_the_fermi_level_percent": {"Bi 6p": 32, "Sb 5p": 24, "Bi 6s": 4, "Sb 5s": 3, "the rest": 37}, "states_at_the_fermi_level_per_eV_per_atom_of_its_element": {"Cd 4d": 0.001, "Bi 6s": 0.012, "Bi 6p": 0.097, "Sb 5s": 0.008, "Sb 5p": 0.073}}, "ground_state": {"method": "r²SCAN+rVV10", "program": "our DFT code", "energy_above_hull_meV_per_atom": 103, "magnetic_order": "none"}, "notes_on_the_results": {"notes": ["Within 1.5 eV of the Fermi level the density of states, per eV and atom and averaged over about 0.1 eV, is highest (0.69) at −1.40 eV. Within 1.5 eV of the Fermi level it is lowest (0.065) at +0.05 eV.", "The remaining notes are on the crystal's structure and ground state.", "Spin–orbit coupling takes the ground state's density of states at the Fermi level from 0.10 to 0.13 per eV per atom."]}, "run_times": {"this_property": ["Our DFT code, r²SCAN+rVV10 single point with density of states (6 atoms, 384 k-points, 2,475-point k-mesh for the density of states): 72 s on 16 vCPUs (AMD EPYC)."]}}